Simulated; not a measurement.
{"formula": "Ta2S", "space_group": "P4/nmm", "property": "Bader charges", "method": {"name": "r²SCAN+rVV10, with Bader's analysis of the density", "program": "our DFT code", "known_error": "In our tests on over 100 crystals, our DFT code's and VASP's mean charges of an element differed by 0.01 e in the median, and by about 0.3 e at most, in perchlorates, where our DFT code's match a calculation with all the electrons."}, "notes": ["Sites are numbered by element in the order of the structure's list, and are given only where an element's atoms differ by 0.05 e or more.", "A Bader charge is not an oxidation state: in a salt it's usually smaller, and in an alloy it also counts how the atoms share the space.", "Our own script averages the atoms' charges, and gives any maximum of the density on a bond between two like atoms of a non-metal or metalloid to those atoms.", "Electrons between the atoms, as in an electride, count as an atom's unless the density has a maximum there.", "The values leave out spin–orbit coupling."], "values": {"mean_charges_e": {"Ta": 0.59, "S": -1.18}, "charges_of_unlike_sites_e": {"Ta1": 0.32, "Ta2": 0.86}, "mean_basin_volumes_Å3": {"Ta": 15.9, "S": 19.0}}, "structure": {"origin_choice": 2, "cell": {"a": 3.309, "c": 9.259}, "sites": [["Ta", "2c", 0.25, 0.25, 0.0839], ["Ta", "2c", 0.25, 0.25, 0.7314], ["S", "2c", 0.25, 0.25, 0.3733]], "relaxed_in": "r²SCAN+rVV10", "starting_structure": "a calculated one from the Alexandria database"}, "ground_state": {"method": "r²SCAN+rVV10", "program": "our DFT code", "energy_above_hull_meV_per_atom": 50, "magnetic_order": "none"}, "notes_on_the_results": {"notes": ["The remaining notes are on the crystal's structure and ground state.", "Another structure of this formula, a measured one (COD 2106954) in space group Pbcm, lies 28 meV per atom below the crystal.", "Spin–orbit coupling takes the ground state's density of states at the Fermi level from 0.61 to 0.48 per eV per atom."]}, "run_times": {"this_property": ["Our DFT code, r²SCAN+rVV10 single point with Bader charges (6 atoms, 864 k-points): 29 s on 4 vCPUs (AMD EPYC)."]}}